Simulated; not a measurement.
{"formula": "Mg2PdIn5", "space_group": "Cmcm", "property": "electric field gradients and quadrupole couplings", "method": {"name": "r²SCAN", "program": "our DFT code", "known_error": "In our tests on 74 crystals, 83 quadrupole couplings of various elements lay typically 10% from the measured ones, and within 25% four times in five, though small ones can be far off."}, "notes": ["The gradients are for atoms at rest. Vzz is the tensor's principal value of largest size. A coupling is the size of eQVzz/h, for the isotope's tabulated quadrupole moment Q (Stone, IAEA, INDC(NDS)-0833, 2021). A site's number counts its element's sites in the structure's order.", "Spin–orbit coupling is left out, which can move the gradients at and beside In. In our tests it moved some heavy elements' by next to nothing, and Bi's in Bi₂Se₃ by over half.", "The gradient at Pd is what is left of large parts that cancel. In our repeats of gradients over 0.3 × 10²¹ V/m² that passed our other checks, our DFT code's and VASP's sizes differed by over a quarter at 3 of 36 sites of Pd and 12 of 55 of Pt."], "caution": "Some of these results are doubtful; see the notes after them.", "structure": {"cell": {"a": 4.245, "b": 9.659, "c": 17.461}, "sites": [["Mg", "8f", 0, 0.2499, 0.1616], ["Pd", "4c", 0, 0.6642, 0.25], ["In", "4c", 0, 0.9571, 0.25], ["In", "8f", 0, 0.1503, 0.5343], ["In", "8f", 0, 0.457, 0.6048]], "relaxed_in": "r²SCAN", "starting_structure": "a calculated one from the Alexandria database"}, "values": {"sites": {"Mg": {"Vzz_1e21_V_per_m2": 1.28, "asymmetry": 0.15, "isotope": "25Mg", "quadrupole_coupling_size_MHz": 6.15, "highest_NQR_line_MHz": 1.84}, "Pd": {"Vzz_1e21_V_per_m2": 3.18, "asymmetry": 0.68, "isotope": "105Pd", "quadrupole_coupling_size_MHz": 50.7, "highest_NQR_line_MHz": 14.1}, "In1": {"Vzz_1e21_V_per_m2": -15.8, "asymmetry": 0.92, "Vzz_axis": "along b (towards a neighbouring Pd)", "isotope": "115In", "quadrupole_coupling_size_MHz": 295, "highest_NQR_line_MHz": 45.5}, "In2": {"Vzz_1e21_V_per_m2": 4.12, "asymmetry": 0.04, "Vzz_axis": "at 86° to its shortest bond (to In)", "isotope": "115In", "quadrupole_coupling_size_MHz": 76.9, "highest_NQR_line_MHz": 12.8}, "In3": {"Vzz_1e21_V_per_m2": -9.67, "asymmetry": 0.07, "Vzz_axis": "at 34° to its shortest bond (to Pd)", "isotope": "115In", "quadrupole_coupling_size_MHz": 181, "highest_NQR_line_MHz": 30.1}}}, "ground_state": {"method": "r²SCAN", "program": "our DFT code", "energy_above_hull_meV_per_atom": 32, "magnetic_order": "none"}, "notes_on_the_results": {"notes": ["At In2, a coarser mesh of k-points changes the gradient by 6%.", "By Löwdin's projections, In1's p orbital along the axis of Vzz holds 1.03 electrons, and the two across it 0.66 each on average; In2's p orbital along the axis of Vzz holds 0.68 electrons, and the two across it 0.67 each on average; In3's p orbital along the axis of Vzz holds 0.86 electrons, and the two across it 0.69 each on average. These counts move charge from anions to cations, so they compare only between sites with like neighbours, and to about 0.03 electron. In our tests such counts followed large changes of a gradient, but not always those of about 10%.", "At Mg and Pd, a coarser mesh of k-points may change the gradient by up to a quarter, or by 0.04 × 10²¹ V/m² where it is small.", "Where the asymmetry is near 1, Vzz's sign and axis say little."]}, "run_times": {"this_property": ["Our DFT code, r²SCAN single point with electric field gradients, 2 runs (16 atoms): 9 s (300 k-points) and 13 s (576 k-points) on 16 vCPUs (AMD EPYC).", "Our DFT code, r²SCAN single point (16 atoms, 300 k-points): 39 s on 16 vCPUs (Intel Xeon).", "Together these used 16 vCPU-minutes."]}}